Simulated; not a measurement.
{"series": "Al0.75Sc0.25N with n Ca on cation sites and n Si on cation sites, in a cell of 48 formula units, stress-free", "what_changes": "the number n", "about": "These values are gathered from the members' own records, and the series may have further members that aren't given here. A pair of members is compared in the methods that have both. The methods disagree on it if two put it in opposite orders, each by more than any stated margin, and it's otherwise too close to tell if one is within that margin. Signs are counted likewise. A percentage is null where the mean size is within the margin. Agreement between methods doesn't show that they're right.", "quantities": [{"quantity": "the rock salt phase's energy over the wurtzite phase's, in meV per formula unit", "methods_and_checks": ["DFT, from structures that the learned potential PET-MAD proposed. Each semilocal functional has its own relaxations, and any other method is a single point on those of r²SCAN+rVV10. Rock salt's cations are always quasi-random. The nearest checks against measurements follow, for r²SCAN+rVV10. The dopant's share past which rock salt is lower than wurtzite, against where it first appears in films: 33% off on 4 values (mark 25%). This missed our marks. It's 49% against 35 to 40% in AlScN, 37% against 58% in ZnMgO, and 19% against 30% in AlCrN."], "members": [{"member": "n = 0 (Al36Sc12N48)", "r²SCAN+rVV10": 157.7, "r²SCAN": 202.4, "PBEsol": 74.5, "LDA": 53.4, "HSE06": 160.3}, {"member": "n = 1 (Al34Sc12SiCaN48)", "r²SCAN+rVV10": 182.2, "r²SCAN": 227.0, "PBEsol": 97.3, "LDA": 76.2, "HSE06": 186.8}, {"member": "n = 2 (Al32Sc12Si2Ca2N48)", "r²SCAN+rVV10": 201.8, "r²SCAN": 246.7, "PBEsol": 115.7, "LDA": 94.0, "HSE06": 208.9}], "agreement": {"margin": 2.0, "all methods": {"on_each_member's_sign": {"agree": 3, "disagree": 0}, "on_each_pair's_order": {"agree": 3, "disagree": 0}}, "r²SCAN against r²SCAN+rVV10": {"on_each_member's_sign": {"agree": 3, "disagree": 0}, "on_each_pair's_order": {"agree": 3, "disagree": 0}, "mean_difference": 44.8, "mean_absolute_difference_as_percent_of_the_mean_size": 24.8, "mean_absolute_difference_in_changes_between_members_as_percent_of_their_mean_size": 0.5}, "PBEsol against r²SCAN+rVV10": {"on_each_member's_sign": {"agree": 3, "disagree": 0}, "on_each_pair's_order": {"agree": 3, "disagree": 0}, "mean_difference": -84.7, "mean_absolute_difference_as_percent_of_the_mean_size": 46.9, "mean_absolute_difference_in_changes_between_members_as_percent_of_their_mean_size": 6.6}, "LDA against r²SCAN+rVV10": {"on_each_member's_sign": {"agree": 3, "disagree": 0}, "on_each_pair's_order": {"agree": 3, "disagree": 0}, "mean_difference": -106.0, "mean_absolute_difference_as_percent_of_the_mean_size": 58.7, "mean_absolute_difference_in_changes_between_members_as_percent_of_their_mean_size": 7.9}, "HSE06 against r²SCAN+rVV10": {"on_each_member's_sign": {"agree": 3, "disagree": 0}, "on_each_pair's_order": {"agree": 3, "disagree": 0}, "mean_difference": 4.77, "mean_absolute_difference_as_percent_of_the_mean_size": 2.6, "mean_absolute_difference_in_changes_between_members_as_percent_of_their_mean_size": 10.2}}}, {"quantity": "the wurtzite phase's gap, in eV", "methods_and_checks": ["DFT, from structures that the learned potential PET-MAD proposed. Each semilocal functional has its own relaxations, and any other method is a single point on those of r²SCAN+rVV10. The gap counts a defect's level. The nearest checks against measurements follow. The HSE06 gap, against AlScN, AlBN, AlYN and ZnMgO films: 12% off on 13 values (mark 10%); the changes are 39% off; 7 of 8 go the right way. This missed our marks."], "members": [{"member": "n = 0 (Al36Sc12N48)", "r²SCAN+rVV10": 3.93, "r²SCAN": 3.97, "PBEsol": 3.43, "LDA": 3.4, "HSE06": 4.81}, {"member": "n = 1 (Al34Sc12SiCaN48)", "r²SCAN+rVV10": 3.81, "r²SCAN": 3.82, "PBEsol": 3.35, "LDA": 3.33, "HSE06": 4.71}, {"member": "n = 2 (Al32Sc12Si2Ca2N48)", "r²SCAN+rVV10": 3.31, "r²SCAN": 3.33, "PBEsol": 2.89, "LDA": 2.87, "HSE06": 4.22}], "agreement": {"margin": 0.03, "all methods": {"on_each_member's_sign": {"agree": 3, "disagree": 0}, "on_each_pair's_order": {"agree": 3, "disagree": 0}}, "r²SCAN against r²SCAN+rVV10": {"on_each_member's_sign": {"agree": 3, "disagree": 0}, "on_each_pair's_order": {"agree": 3, "disagree": 0}, "mean_difference": 0.0233, "mean_absolute_difference_as_percent_of_the_mean_size": 0.6, "mean_absolute_difference_in_changes_between_members_as_percent_of_their_mean_size": 4.8}, "PBEsol against r²SCAN+rVV10": {"on_each_member's_sign": {"agree": 3, "disagree": 0}, "on_each_pair's_order": {"agree": 3, "disagree": 0}, "mean_difference": -0.46, "mean_absolute_difference_as_percent_of_the_mean_size": 12.5, "mean_absolute_difference_in_changes_between_members_as_percent_of_their_mean_size": 12.9}, "LDA against r²SCAN+rVV10": {"on_each_member's_sign": {"agree": 3, "disagree": 0}, "on_each_pair's_order": {"agree": 3, "disagree": 0}, "mean_difference": -0.483, "mean_absolute_difference_as_percent_of_the_mean_size": 13.1, "mean_absolute_difference_in_changes_between_members_as_percent_of_their_mean_size": 14.5}, "HSE06 against r²SCAN+rVV10": {"on_each_member's_sign": {"agree": 3, "disagree": 0}, "on_each_pair's_order": {"agree": 3, "disagree": 0}, "mean_difference": 0.897, "mean_absolute_difference_as_percent_of_the_mean_size": 24.3, "mean_absolute_difference_in_changes_between_members_as_percent_of_their_mean_size": 4.8}}}, {"quantity": "the barrier to uniform reversal by the layered hexagonal structure, in meV per formula unit", "methods_and_checks": ["DFT, from structures that the learned potential PET-MAD proposed. Each semilocal functional has its own relaxations, and any other method is a single point on those of r²SCAN+rVV10. A barrier is its top over the starting state, so it leaves out the larger climb from any lower structure on the way. Barriers have no measured values. The nearest checks against measurements follow, for r²SCAN+rVV10. The steepest slope of a uniform reversal's energy against its polarisation, in stress-free cells, against alloy films' coercive fields: 4.0 times as large on 9 values (mark 50%). This missed our marks. In clamped AlScN it's 6 times. Films switch by nuclei and moving walls. That slope's relative changes, against those of coercive fields: the changes are 39% off; 12 of 14 go the right way. This met our marks."], "members": [{"member": "n = 0 (Al36Sc12N48)", "r²SCAN+rVV10": 117.4, "r²SCAN": 126.8, "PBEsol": 85.4, "LDA": 79.8, "HSE06": 115.3}, {"member": "n = 1 (Al34Sc12SiCaN48)", "r²SCAN+rVV10": 131.5, "r²SCAN": 141.0, "PBEsol": 97.2, "LDA": 91.4, "HSE06": 129.8}, {"member": "n = 2 (Al32Sc12Si2Ca2N48)", "r²SCAN+rVV10": 137.8, "r²SCAN": 147.4, "PBEsol": 102.7, "LDA": 96.6, "HSE06": 136.4}], "agreement": {"margin": 2.0, "all methods": {"on_each_member's_sign": {"agree": 3, "disagree": 0}, "on_each_pair's_order": {"agree": 3, "disagree": 0}}, "r²SCAN against r²SCAN+rVV10": {"on_each_member's_sign": {"agree": 3, "disagree": 0}, "on_each_pair's_order": {"agree": 3, "disagree": 0}, "mean_difference": 9.5, "mean_absolute_difference_as_percent_of_the_mean_size": 7.4, "mean_absolute_difference_in_changes_between_members_as_percent_of_their_mean_size": 1.0}, "PBEsol against r²SCAN+rVV10": {"on_each_member's_sign": {"agree": 3, "disagree": 0}, "on_each_pair's_order": {"agree": 3, "disagree": 0}, "mean_difference": -33.8, "mean_absolute_difference_as_percent_of_the_mean_size": 26.2, "mean_absolute_difference_in_changes_between_members_as_percent_of_their_mean_size": 15.2}, "LDA against r²SCAN+rVV10": {"on_each_member's_sign": {"agree": 3, "disagree": 0}, "on_each_pair's_order": {"agree": 3, "disagree": 0}, "mean_difference": -39.6, "mean_absolute_difference_as_percent_of_the_mean_size": 30.7, "mean_absolute_difference_in_changes_between_members_as_percent_of_their_mean_size": 17.6}, "HSE06 against r²SCAN+rVV10": {"on_each_member's_sign": {"agree": 3, "disagree": 0}, "on_each_pair's_order": {"agree": 3, "disagree": 0}, "mean_difference": -1.73, "mean_absolute_difference_as_percent_of_the_mean_size": 1.3, "mean_absolute_difference_in_changes_between_members_as_percent_of_their_mean_size": 3.4}}}, {"quantity": "the barrier on the lowest free path found, in meV per formula unit", "methods_and_checks": ["DFT, from structures that the learned potential PET-MAD proposed. Each semilocal functional has its own relaxations, and any other method is a single point on those of r²SCAN+rVV10. A barrier is its top over the starting state, so it leaves out the larger climb from any lower structure on the way. On a free path the rows of atoms needn't reverse in step, so its barrier depends on the cell's size. The main method is r²SCAN+rVV10. The other methods have only the saddle that is highest in the main one. Barriers have no measured values. The nearest checks against measurements follow, for r²SCAN+rVV10. The steepest slope of a uniform reversal's energy against its polarisation, in stress-free cells, against alloy films' coercive fields: 4.0 times as large on 9 values (mark 50%). This missed our marks. In clamped AlScN it's 6 times. Films switch by nuclei and moving walls. That slope's relative changes, against those of coercive fields: the changes are 39% off; 12 of 14 go the right way. This met our marks."], "members": [{"member": "n = 0 (Al36Sc12N48)", "r²SCAN+rVV10": 75.2, "r²SCAN": 73.2, "PBEsol": 71.4, "LDA": 73.4, "HSE06": 72.3}, {"member": "n = 1 (Al34Sc12SiCaN48)", "r²SCAN+rVV10": 73.6, "r²SCAN": 71.0, "PBEsol": 68.9, "LDA": 71.6, "HSE06": 69.6}, {"member": "n = 2 (Al32Sc12Si2Ca2N48)", "r²SCAN+rVV10": 75.7, "r²SCAN": 73.1, "PBEsol": 71.5, "LDA": 74.1, "HSE06": 72.9}], "agreement": {"margin": 2.0, "all methods": {"on_each_member's_sign": {"agree": 3, "disagree": 0}, "on_each_pair's_order": {"agree": 1, "disagree": 0, "too_close_to_tell": 2}}, "r²SCAN against r²SCAN+rVV10": {"on_each_member's_sign": {"agree": 3, "disagree": 0}, "on_each_pair's_order": {"agree": 1, "disagree": 0, "too_close_to_tell": 2}, "mean_difference": -2.4, "mean_absolute_difference_as_percent_of_the_mean_size": 3.2, "mean_absolute_difference_in_changes_between_members_as_percent_of_their_mean_size": null}, "PBEsol against r²SCAN+rVV10": {"on_each_member's_sign": {"agree": 3, "disagree": 0}, "on_each_pair's_order": {"agree": 1, "disagree": 0, "too_close_to_tell": 2}, "mean_difference": -4.23, "mean_absolute_difference_as_percent_of_the_mean_size": 5.7, "mean_absolute_difference_in_changes_between_members_as_percent_of_their_mean_size": null}, "LDA against r²SCAN+rVV10": {"on_each_member's_sign": {"agree": 3, "disagree": 0}, "on_each_pair's_order": {"agree": 1, "disagree": 0, "too_close_to_tell": 2}, "mean_difference": -1.8, "mean_absolute_difference_as_percent_of_the_mean_size": 2.4, "mean_absolute_difference_in_changes_between_members_as_percent_of_their_mean_size": null}, "HSE06 against r²SCAN+rVV10": {"on_each_member's_sign": {"agree": 3, "disagree": 0}, "on_each_pair's_order": {"agree": 1, "disagree": 0, "too_close_to_tell": 2}, "mean_difference": -3.23, "mean_absolute_difference_as_percent_of_the_mean_size": 4.3, "mean_absolute_difference_in_changes_between_members_as_percent_of_their_mean_size": null}}}, {"quantity": "the polarisation that reverses by the layered hexagonal structure, in μC/cm²", "methods_and_checks": ["DFT, from structures that the learned potential PET-MAD proposed. Each semilocal functional has its own relaxations, and any other method is a single point on those of r²SCAN+rVV10. The nearest checks against measurements follow, for r²SCAN+rVV10. The polarisation, against the remanent one of AlScN, AlBN, AlYN, AlGdN, GaScN and ZnMgO films: 7% off on 15 values (mark 10%); the changes are 37% off; 6 of 6 go the right way. This met our marks."], "members": [{"member": "n = 0 (Al36Sc12N48)", "r²SCAN+rVV10": 116.9, "r²SCAN": 117.3, "PBEsol": 115.6, "LDA": 116.6}, {"member": "n = 1 (Al34Sc12SiCaN48)", "r²SCAN+rVV10": 117.3, "r²SCAN": 117.6, "PBEsol": 116.0, "LDA": 117.1}, {"member": "n = 2 (Al32Sc12Si2Ca2N48)", "r²SCAN+rVV10": 115.0, "r²SCAN": 115.4, "PBEsol": 113.8, "LDA": 114.7}], "agreement": {"margin": 0.3, "all methods": {"on_each_member's_sign": {"agree": 3, "disagree": 0}, "on_each_pair's_order": {"agree": 2, "disagree": 0, "too_close_to_tell": 1}}, "r²SCAN against r²SCAN+rVV10": {"on_each_member's_sign": {"agree": 3, "disagree": 0}, "on_each_pair's_order": {"agree": 2, "disagree": 0, "too_close_to_tell": 1}, "mean_difference": 0.367, "mean_absolute_difference_as_percent_of_the_mean_size": 0.3, "mean_absolute_difference_in_changes_between_members_as_percent_of_their_mean_size": 4.3}, "PBEsol against r²SCAN+rVV10": {"on_each_member's_sign": {"agree": 3, "disagree": 0}, "on_each_pair's_order": {"agree": 3, "disagree": 0}, "mean_difference": -1.27, "mean_absolute_difference_as_percent_of_the_mean_size": 1.1, "mean_absolute_difference_in_changes_between_members_as_percent_of_their_mean_size": 4.3}, "LDA against r²SCAN+rVV10": {"on_each_member's_sign": {"agree": 3, "disagree": 0}, "on_each_pair's_order": {"agree": 3, "disagree": 0}, "mean_difference": -0.267, "mean_absolute_difference_as_percent_of_the_mean_size": 0.2, "mean_absolute_difference_in_changes_between_members_as_percent_of_their_mean_size": 4.3}}}]}